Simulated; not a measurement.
{"formula": "V12Sn3P", "space_group": "Pmmm", "property": "magnetic moments under pressure", "method": {"name": "r²SCAN, from cells of slightly less and more volume with the shape and atoms relaxed, at 0 K", "program": "dft", "known_error": "In our tests of r²SCAN on three strongly magnetic metals, the net moment's fall with pressure was within 12% of the measured one in two of them, but three times too small in YFe₂, and in 29 crystals whose d ln m/d ln V was 1 or more, another meta-GGA found no magnetic order in half, and typically differed by a factor of two in the rest."}, "notes": ["The values leave out spin–orbit coupling.", "The remaining notes are on the crystal's structure and ground state.", "r²SCAN can give a metal moments that are too large, or that the real one lacks, and can choose the wrong order."], "caution": "Some of these results are doubtful; see the notes after them.", "structure": {"cell": {"a": 4.865, "b": 4.875, "c": 9.814}, "sites": [["V", "2m", 0, 0.2465, 0], ["V", "2n", 0, 0.2664, 0.5], ["V", "2s", 0.5, 0, 0.1259], ["V", "2s", 0.5, 0, 0.3844], ["V", "4x", 0.2621, 0.5, 0.2688], ["Sn", "1f", 0.5, 0.5, 0], ["Sn", "2q", 0, 0, 0.2535], ["P", "1h", 0.5, 0.5, 0.5]], "relaxed_in": "r²SCAN", "starting_structure": "a calculated one, made by putting other elements into a structure from the Materials Project or the Crystallography Open Database and relaxing it with the learned potential PET-OMat"}, "values": {"log_moment_slope_with_log_volume": null, "hydrostatic_bulk_modulus_GPa": null}, "ground_state": {"method": "r²SCAN", "program": "dft", "energy_above_hull_meV_per_atom": 61, "magnetic_order": "antiferromagnetic"}, "notes_on_the_results": {"notes": ["Under pressure the stress doesn't follow the strain smoothly, as happens near a transition, so the numbers that follow may be far off, and don't count as results. With 2% less and more volume (steps of 0.02 in ln V), and the shape and atoms relaxed, in the same magnetic order, the pressure changes by +1.31 and −2.93 GPa, which is a bulk modulus of 106 GPa. Each 1% of volume changes a by 0.24%, b by 0.35% and c by 0.41%. The integral of the spin density's size, which is 0.47 μB per atom, changes by −49.63% when squeezed and by +13.26% when stretched. Those make no single slope, as where the spin state changes. The squeezed side alone gives a d ln m/d ln V of 24.81 and the stretched side 6.63, and neither counts as a result.", "Its elastic constants didn't settle whether the structure is mechanically stable, and these results are for it with its symmetry kept.", "The remaining notes are on the crystal's structure and ground state.", "In its magnetic order, a distortion strains the crystal by up to 0.7% and shifts atoms by up to 0.07 Å, which is averaged out in the structure that is given."]}, "run_times": {"this_property": ["r²SCAN relaxation in a fixed cell, 11 runs (16 atoms, 384 k-points, spin-polarised): from 2.1 min (1 step) to 45 min (7 steps) on 16 vCPUs (Intel Xeon), summing to 2.2 h."]}}